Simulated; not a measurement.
{"formula": "BaCuScTeS2", "space_group": "Cmcm", "property": "orbital make-up of the electronic states", "method": {"name": "r²SCAN+rVV10, with Löwdin's projections of the states", "program": "our DFT code", "known_error": "In our tests on 61 crystals, our DFT code and VASP agreed within 0.05 eV on a centre and 1 point on a share nine times in ten, but another choice of orbitals often changes a share by 10 to 60% of itself, and typically moves a centre by 0.1 eV, or by 0.3 for an early metal's d and 0.7 for a metal's p."}, "notes": ["Our DFT code projects the states on free atoms' orbitals, made orthogonal by Löwdin's method, and our own script averages over energy, so counts and shares are approximate.", "A shell's centre is the mean energy of the middle 80% of its filled states, over all its element's atoms, and its marks are the means around their 10% and 90% points. Its count includes its share of the bonds, so a formally empty shell has one too.", "Energies are from the valence-band top, and states are counted down to −12 eV, or −17 for Ba 5p, Sc 3d, Te 5s, Te 5p and S 3p. A shell may have gaps between its marks, so its centre is a mean and needn't be a level. Weight in a distant band can pull a mark far out, and the centre too.", "The shares of the highest filled and the lowest empty state are means over any states that are degenerate with them. Those within 0.3 eV can differ, since a flatter band nearby can outweigh that state.", "The rest of the states lies in shells that aren't named, such as most elements' outer s, or in no orbital, as between the atoms. Most metals' empty p shells aren't projected on, so their neighbours' counts and shares take in part of that weight.", "The empty d shell of Ba is projected on for the shares, and not for the counts.", "The d shells of Ba and Sc are wide enough to take in part of the neighbours' states, so their weight in the filled states can be too high.", "These states are calculated without spin–orbit coupling, which would split Ba 5p and Te 5p.", "The remaining notes are on the crystal's structure and ground state.", "r²SCAN+rVV10 puts Cu's and Ag's filled d levels too high, so such a compound's gap is typically 0.6 to 1.1 eV too narrow, and can close."], "structure": {"cell": {"a": 3.984, "b": 14.311, "c": 10.481}, "sites": [["Ba", "4c", 0, 0.2195, 0.25], ["Cu", "4c", 0, 0.5264, 0.25], ["Sc", "4a", 0, 0, 0], ["Te", "4c", 0, 0.9121, 0.25], ["S", "8f", 0, 0.387, 0.5656]], "relaxed_in": "r²SCAN+rVV10", "starting_structure": "a calculated one from the Open Quantum Materials Database"}, "values": {"filled_shells": {"Ba 5p": {"electrons_per_atom": 6.0, "centre_eV": -13.78, "lower_mark_eV": -14.5, "upper_mark_eV": -12.7}, "Cu 3d": {"electrons_per_atom": 9.7, "centre_eV": -2.71, "lower_mark_eV": -4.1, "upper_mark_eV": -1.3}, "Sc 3d": {"electrons_per_atom": 1.7, "centre_eV": null, "lower_mark_eV": null, "upper_mark_eV": -1.4}, "Te 5s": {"electrons_per_atom": 1.8, "centre_eV": -11.49, "lower_mark_eV": -12.2, "upper_mark_eV": -9.4}, "Te 5p": {"electrons_per_atom": 4.9, "centre_eV": -3.07, "lower_mark_eV": -5.0, "upper_mark_eV": -1.0}, "S 3p": {"electrons_per_atom": 5.1, "centre_eV": -3.55, "lower_mark_eV": -5.0, "upper_mark_eV": -1.6}}, "shares_within_0.3_eV_of_the_valence_band_top_percent": {"Te 5p": 55, "Cu 3d": 23, "S 3p": 12, "Ba 5d": 4, "Sc 3d": 3, "the rest": 3}, "shares_within_0.3_eV_of_the_conduction_band_bottom_percent": {"Sc 3d": 58, "Ba 5d": 30, "S 3p": 3, "Cu 3d": 3, "Te 5p": 1, "the rest": 6}, "shares_of_the_highest_filled_state_percent": {"Te 5p": 59, "Cu 3d": 19, "S 3p": 16, "Ba 5d": 4, "the rest": 2}, "shares_of_the_lowest_empty_state_percent": {"Sc 3d": 52, "Ba 5d": 34, "Cu 3d": 5, "S 3p": 1, "Te 5p": 1, "the rest": 7}}, "ground_state": {"method": "r²SCAN+rVV10", "program": "our DFT code", "energy_above_hull_meV_per_atom": 86, "magnetic_order": "none"}, "notes_on_the_results": {"notes": ["Part of Sc 3d lies far down, among the s bands, which pull its lower mark down to −8.9 eV, and can pull its centre too, which comes out at −3.34 eV, so neither is given as a value.", "The highest energy at which Ba 5p holds most of the states is −13.39 eV, with no empty range between that and the next filled states."]}, "run_times": {"this_property": ["Our DFT code, r²SCAN+rVV10 single point with density of states, 2 runs (12 atoms, 192 k-points, 1,350-point k-mesh for the density of states): 45 to 53 s each on 16 vCPUs (AMD EPYC).", "Of these, the runs added for the analysis of the shells (methods run: r²SCAN+rVV10) used 12 vCPU-minutes.", "Of these, the runs added for the analysis of the band edges (methods run: r²SCAN+rVV10) used 14 vCPU-minutes.", "A calculation may also rest on runs that weren't added for it."]}}